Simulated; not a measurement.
{"formula": "BaPd3Zn2", "space_group": "P6/mmm", "property": "relaxed structure and formation energy", "method": {"name": "r²SCAN", "program": "dft", "known_error": "On alloys and other crystals with few anions or none in our tests, it missed measured formation enthalpies by 0.05 eV per atom and volumes by 1.5% on average. Its competing phases and elements may have used one too. Put on one zero, their energies agreed within 0.13 meV per atom in nine of ten, but about one magnetic run in fifty ended in another state."}, "notes": ["A learned potential took the relaxation's first steps, and DFT finished it. No distortion of lower symmetry was looked for, except any that an order of spins or orbitals brings, so the crystal may be unstable against one.", "The hull is built from a list of measured and predicted phases of these elements, in the same method. Most of those were relaxed by a learned potential and then loosely by DFT, which in a few left the potential's cell as it was.", "In our tests the cohesive energies of 22 transition metals missed by 0.4 eV per atom on average, and a compound carries its elements' errors in proportion.", "The states at the Fermi level are averaged over about 0.1 eV.", "Our list of phases has no other structure of this formula, so none was compared."], "structure": {"cell": {"a": 5.749, "c": 3.971}, "sites": [["Ba", "1a", 0, 0, 0], ["Pd", "3g", 0.5, 0, 0.5], ["Zn", "2c", "1/3", "2/3", 0]], "relaxed_in": "r²SCAN", "before_relaxation": {"source": "a calculated one from the Alexandria database", "space_group": "P6/mmm", "cell": {"a": 5.811, "c": 4.021}, "sites": [["Ba", "1a", 0, 0, 0], ["Pd", "3g", 0.5, 0, 0.5], ["Zn", "2c", "1/3", "2/3", 0]]}}, "values": {"formation_energy_eV_per_atom": -0.657, "energy_above_hull_meV_per_atom": 0, "cohesive_energy_eV_per_atom": 3.54, "band_gap_eV": 0.0, "states_at_fermi_level_per_eV_per_atom": 0.28, "unenhanced_sommerfeld_coefficient_mJ_per_K2_per_mol_of_atoms": 0.66, "density_g_per_cm3": 8.58, "volume_Å3_per_atom": 18.94, "magnetic_order": "none", "dimensions_of_bonding": 3, "is_polar": false, "nearest_neighbours_Å": {"Pd–Zn": 2.59, "Ba–Zn": 3.32}, "neighbours": {"Ba": "6 Zn at 3.32 Å, 12 Pd at 3.49 Å and 2 Ba at 3.97 Å", "Pd": "4 Zn at 2.59 Å, 4 Pd at 2.87 Å and 4 Ba at 3.49 Å", "Zn": "6 Pd at 2.59 Å, 3 Ba at 3.32 Å and 3 Zn at 3.32 Å"}, "lowest_mixture_of_other_formulas": [{"formula": "BaPd2Zn", "space_group": "R-3m", "share_of_atoms": 0.667, "formation_energy_eV_per_atom": -0.601, "structure_is_from": "OQMD"}, {"formula": "PdZn", "space_group": "P4/mmm", "share_of_atoms": 0.333, "formation_energy_eV_per_atom": -0.596, "structure_is_from": "the Materials Project"}], "energy_above_that_mixture_meV_per_atom": -57}, "notes_on_the_results": {"notes": ["The formation energy is relative to bcc Ba, fcc Pd (ferromagnetic in r²SCAN, unlike the real metal; the moments lower it by about 10 meV per atom) and hcp Zn.", "The relaxed crystal is itself among the listed phases, one from Alexandria.", "No lower state came from starting with parallel spins."]}, "run_times": {"relaxation_and_ground_state": ["The learned potential PET-MAD, first guess at the structure, which DFT may not use (6 atoms): 13 s on 4 vCPUs (Intel Xeon).", "r²SCAN single point, 5 runs (6 atoms): from 7 s (324 k-points, light settings) to 15 s (1,053 k-points) on 4 vCPUs (AMD EPYC), summing to 54 s.", "r²SCAN relaxation (6 atoms, 490 k-points, 5 steps): 18 s on 4 vCPUs (AMD EPYC).", "r²SCAN relaxation (6 atoms, 1,053 k-points, 4 steps): 9 s on 16 vCPUs (AMD EPYC).", "r²SCAN single point with band energies (6 atoms, 490 k-points, bands at 185 k-points): 20 s on 4 vCPUs (AMD EPYC).", "Together these used 9.4 vCPU-minutes."]}}